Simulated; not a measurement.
{"formula": "C12H20CuN10O6", "space_group": "P-1", "property": "magnetic ground state among collinear orders", "method": {"name": "r²SCAN+rVV10", "program": "dft", "known_error": "On insulators without a U in our tests, it told rightly whether a magnet has a net moment or is an antiferromagnet in 124 of 135, missed measured ordered moments by 0.4 μB on average, and gave an order to 9 of 22 that really have none. Its competing phases and elements may have used any of our builds. Put on one zero, their energies agreed within 0.13 meV per atom in nine of ten, but about one magnetic run in fifty ended in another state."}, "notes": ["The moments are spins alone, and a site's is that within a sphere whose radius is about 0.4 of its atom's shortest bond.", "A label such as N1 counts that element's sites, in the structure's order.", "Without a U, the gap in r²SCAN+rVV10 of a compound with moments on an open d shell can be several times too narrow."], "caution": "Some of these results are doubtful; see the notes after them.", "values": {"magnetic_order": "ferromagnetic", "kind_of_order_is_decided_in_this_method": false, "net_moment_μB_per_formula_unit": 1.0, "magnetisation_T": 0.027, "site_moments_μB": {"Cu": 0.67, "N1": 0.05}}, "structure": {"cell": {"a": 5.32, "b": 9.178, "c": 9.26, "alpha": 74.36, "beta": 77.36, "gamma": 86.46}, "sites": [["Cu", "1a", 0, 0, 0], ["C", "2i", 0.0231, 0.3732, 0.1847], ["C", "2i", 0.1363, 0.2987, 0.0718], ["C", "2i", 0.1929, 0.7077, 0.7292], ["C", "2i", 0.367, 0.3433, 0.947], ["C", "2i", 0.3838, 0.6745, 0.5997], ["C", "2i", 0.3911, 0.9362, 0.7695], ["O", "2i", 0.0462, 0.1413, 0.575], ["O", "2i", 0.1157, 0.3484, 0.6315], ["O", "2i", 0.1733, 0.8107, 0.2162], ["N", "2i", -0.0003, 0.8236, 0.9115], ["N", "2i", 0.0024, 0.7716, 0.3374], ["N", "2i", 0.2027, 0.8274, 0.7903], ["N", "2i", 0.3349, 0.0243, 0.861], ["N", "2i", 0.3938, 0.0608, 0.3355], ["H", "2i", 0.0845, 0.4766, 0.201], ["H", "2i", 0.2496, -0.0123, 0.3456], ["H", "2i", 0.3105, 0.5825, 0.5672], ["H", "2i", 0.3349, 0.3271, 0.84], ["H", "2i", 0.3507, 0.1332, 0.4026], ["H", "2i", 0.4067, 0.4626, 0.9279], ["H", "2i", 0.4189, 0.7718, 0.4996], ["H", "2i", 0.4795, 0.0976, 0.8465], ["H", "2i", 0.43, 0.3613, 0.3704], ["H", "2i", 0.4621, 0.7214, 0.0267]], "relaxed_in": "r²SCAN+rVV10", "starting_structure": "a measured one from the Crystallography Open Database"}, "ground_state": {"method": "r²SCAN+rVV10", "program": "dft", "energy_above_hull_meV_per_atom": 328}, "notes_on_the_results": {"notes": ["The lowest orders that were compared lie within 1 meV per magnetic atom of each other, so in this method the crystal would order only below about 10 K, if at all, unless other pairs of spins couple more strongly.", "Its volume ends 8% smaller than in the measured structure from which it began. The calculation leaves out thermal and zero-point expansion.", "The magnetic order is undecided, since the lowest states are too close to rank with confidence. One of them has opposed spins and no net moment, and the values are for another.", "This is the lowest state found from nine collinear starts. With the full k-points, and relaxed only where that promised a gain, the best other state, in which the share of Cu–Cu pairs that are opposed is none at 5.32 Å, all at 9.18 Å and all at 9.26 Å, lies within 0.1 meV per Cu of it."]}}